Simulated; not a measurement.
{"formula": "VFe2Ru", "space_group": "F-43m", "property": "optical response and colour of a metal", "method": {"name": "r²SCAN", "program": "dft", "known_error": "In our tests on 21 metals, its reflectance near 633 nm missed the measured one by 4 percentage points in the median, but by 19 to 28 in copper, TiN and AuAl₂, and in an earlier test by 38 in VN."}, "notes": ["The spectrum is that of independent particles, without local fields or spin–orbit coupling. The free electrons' damping isn't calculated, but taken as 0.1 eV. The transitions between bands are smeared by 0.1 eV, and their lifetimes, which would smooth peaks and dips, are left out.", "A reflectance is a flat surface's at normal incidence, and the colour is that of its mirror reflection in daylight. They and ε are means over polarisations. The film is free-standing and has that mean ε, and the sunlight is AM1.5G. The sphere is far smaller than the wavelength, and a value for a range is a mean over photon energy. The dip is the lowest clear local minimum from 390 to 750 nm, and its place is only rough.", "These are the figures of the magnetic order that is given, and can change much with that order. The plasma energy and colour can be far off if the moments are false.", "The lowest plasmon is taken as the first energy at which ε₁ rises through zero with an ε₂ under 2, or under 5 if that zero is sharp. The strongest peak of energy loss can lie far higher. Over 8 eV ε₁ often grazes zero, so the plasmon can be many eV wide, and another zero could have counted. Its energy hasn't been tested against measurement.", "The remaining notes are on the crystal's structure and ground state.", "r²SCAN puts the magnetic metals Cr, Fe and Co too low in energy beside many of their compounds, so one that has been made can seem unstable, most of all where that element is among its competing phases.", "r²SCAN can give a metal moments that are too large, or that the real one lacks, and can choose the wrong order."], "caution": "The crystal's structure or ground state is in some doubt; see the notes after the results.", "values": {"unscreened_plasma_energy_of_free_electrons_eV": 3.25, "lowest_plasmon_eV": 9.79, "interband_onset_eV": null, "reflectance_percent": {"450 nm": 56, "550 nm": 59, "633 nm": 55, "650 nm": 56}, "permittivity_at_633_nm": {"ε1": 6.5, "ε2": 27}, "dip_in_reflectance": {"wavelength_nm": 610, "reflectance_percent": 55}, "interband_ε2": {"0.5 eV": 107, "0.75 eV": 59, "1 eV": 48, "1.25 eV": 38, "1.5 eV": 39, "2 eV": 27, "3 eV": 36, "5 eV": 8.9}, "colour_CIELAB": {"L*": 81, "a*": -4, "b*": 0, "C*": 4}, "sunlight_absorbed_by_an_opaque_piece_percent": 38, "daylight_through_a_10_nm_film_percent": 13, "absorption_of_a_small_sphere_in_water_um2_per_um3": {"400 to 700 nm": 8.0, "700 to 1350 nm": 3.6}, "mean_interband_ε2_from_800_to_2500_nm": 52}, "structure": {"cell": {"a": 5.872}, "sites": [["V", "4a", 0, 0, 0], ["Fe", "4b", 0.5, 0.5, 0.5], ["Fe", "4c", 0.25, 0.25, 0.25], ["Ru", "4d", 0.75, 0.75, 0.75]], "relaxed_in": "r²SCAN", "starting_structure": "a calculated one from the Open Quantum Materials Database"}, "ground_state": {"method": "r²SCAN", "program": "dft", "energy_above_hull_meV_per_atom": 36, "magnetic_order": "ferrimagnetic"}, "notes_on_the_results": {"notes": ["The mean ε₁ first rises through zero at 0.21 eV, but with an ε₂ of 220 that is too damped to count as a plasmon. The lowest zero that is sharp, or has little loss, is the plasmon at 9.79 eV.", "Up to 8 eV, the mean ε₂ of the transitions between bands has local peaks of 35 at 2.3 eV and 36 at 3.0 eV. It is already over 1 at 0.3 eV, the lowest energy that is looked at, so no onset is given. A clear window, in which it stays under 1 just above the plasmon, is looked for only where the plasmon lies under 5 eV.", "Between 0.5 and 5 eV, a small sphere of it in water absorbs with its most prominent peak at 2.72 eV, where its cross-section for each volume is 10 μm² per μm³ and ε is 2.7 + 27i. By 5 eV that cross-section has risen further, to 52. The sphere's plasmon needs ε₁ near −3.5 and a small ε₂.", "The remaining notes are on the crystal's structure and ground state.", "The ground state leaves out spin–orbit coupling, which is strong on Ru, and can change or remove the moments, and with them the order and any gap."]}, "run_times": {"this_property": ["r²SCAN single point with independent-particle optics (4 atoms, 16×16×16 k-mesh, 71 bands, k·p interpolation between the k-points, spin-polarised): 91 s on 4 vCPUs (AMD EPYC)."]}}